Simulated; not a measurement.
{"material": "amorphous SiO₂/largely crystalline HfO₂ with an oxide layer of 75% La and 25% Tl", "family": "dipole layers between amorphous silica and largely crystalline hafnia", "design": {"dopant": "Tl", "codopant": "La", "share": 75}, "added_cations_1e14_per_cm2": {"La": 5.44, "Tl": 1.81}, "method": "Learned potentials made this structure. NEP89 quenched the two films, and PET-MAD relaxed them, and then, with every mass set to 25 u, melted the middle of the stack at 5000 K, held it at 3200 K for 4.5 ps, cooled it to 1400 K in 9 ps and then to 100 K, and relaxed it. r²SCAN at 500 eV (PAW, Γ point, dipole correction) then relaxed it for up to 12 steps, towards 0.12 eV/Å. Atoms tagged 0 stayed where the potentials put them, and those tagged 2 moved as one body. The undoped stacks' and crystalline oxides' values were calculated beforehand in the DFT code, with the same PAW files. A threshold shift is the vacuum step of a blank, which is the same stack with a layer of HfO₂, less this stack's.", "check_against_measurements": "This method missed its check: for six elements, differences between mean shifts were 0.32 V off, where 0.25 was allowed and predicting no change gives 0.44. That supports a large change's direction, and not its size. The other quantities are unchecked. No measured shift was compared for Tl.", "limits": "There is no silicon channel, gate metal or fixed charge, and the layer was put at the interface by hand. The potentials have no explicit long-range electrostatics. PET-MAD's energies favour large dipoles more than r²SCAN's do, so it probably exaggerates differences between layers. The slab's free faces can set its gap. The melt's height is fixed by an assumed volume for each oxide, which the added thickness mostly repeats.", "note": "This is one small glass. Its step scatters from glass to glass by 0.6 to 1.2 V, depending on the layer, so only the mean of many is a prediction. A state's shares are as the DFT code divides it among the atoms, and another division would give other shares.", "zero_of_the_shifts": "The blank only adds HfO₂ to HfO₂, which should shift nothing, yet its vacuum step lies 0.26 ± 0.05 V from that of the stack with no layer, for an unknown cause. So the zero of these shifts is unsure by about that much, and those from the blank were mostly more negative than the measured ones.", "threshold_shift_of_all_cells_V": {"mean": -0.825, "standard_error": 0.069, "cells": 127, "mean_from_the_stack_with_no_layer": -0.556}, "r2SCAN": {"vacuum_step_hafnia_less_silica_eV": 0.464, "slab_gap_eV": 3.862, "highest_filled_state_shares": {"O": 0.95, "Si": 0.0, "Hf": 0.04, "Tl": 0.0, "La": 0.0}, "lowest_empty_state_shares": {"O": 0.63, "Si": 0.33, "Hf": 0.0, "Tl": 0.03, "La": 0.01}, "threshold_shift_V": -1.881, "largest_force_left_eV_per_angstrom": 0.07, "dopants": {"La": {"effective_coordination_number": 5.36, "oxygen_bond_angstrom": 2.412, "share_of_its_oxygens_on_Si": 0.44, "share_of_its_oxygens_on_Hf": 0.6}, "Tl": {"effective_coordination_number": 3.39, "oxygen_bond_angstrom": 2.581, "share_of_its_oxygens_on_Si": 0.57, "share_of_its_oxygens_on_Hf": 0.43}}, "Si_O_Si_bridges": 42, "oxygens_on_one_Si": 12, "O_O_bonds": 0}, "structure_from_the_learned_potentials": {"cell_angstrom": [10.5, 10.5, 30.0], "elements": "O O O O O O Si O O O O O Si Si O O Si O O Si O O Si Si O O O Si O Si Si O O O O O Si O O O Si O O Si Si Si O Si Si Si Si Si O O Si Si O O O O O Si O O Si O O O O O O O Hf O Hf Hf O Hf Hf Hf O Hf O O O O O O O Hf Hf O Hf Hf O O O O Hf O O O Hf O O O O Hf O O O O O Hf O O O Hf Hf Hf O Hf O O O Hf Hf O O O O O O O O O O Hf Hf O O O Hf O O Tl La O O Tl O La O O O La O La O La La O", "tags": "110111010000111101000011111101010110011010100010111110011111100110000001211121212222122121212111212211212112111221112111122221221122122221211122111111111111111111", "positions_angstrom": [[5.198, 4.426, 13.667], [7.229, 7.759, 15.766], [5.738, 10.232, 6.598], [3.409, 6.17, 13.852], [2.893, 3.876, 12.602], [4.696, 1.532, 10.587], [6.43, 6.566, 7.826], [0.428, 9.09, 11.845], [1.25, 0.537, 7.711], [0.655, 1.933, 5.59], [3.642, 8.702, 7.036], [6.142, 5.999, 9.348], [3.992, 5.065, 12.796], [5.088, 6.773, 10.341], [10.027, 1.429, 9.414], [9.322, 4.576, 16.381], [0.728, 7.141, 8.227], [2.22, 1.847, 9.777], [9.621, 7.134, 5.68], [8.644, 1.46, 8.565], [10.139, 5.967, 7.984], [3.02, 0.403, 5.918], [2.27, 7.388, 13.617], [10.248, 1.875, 13.266], [8.36, 8.83, 11.479], [6.568, 0.097, 11.382], [2.668, 9.897, 10.504], [7.467, 8.932, 14.629], [0.461, 9.756, 5.485], [6.777, 9.06, 11.783], [0.999, 1.764, 8.747], [4.515, 5.702, 11.401], [2.16, 6.698, 7.574], [1.121, 7.646, 9.757], [6.766, 2.797, 14.886], [4.944, 6.432, 7.112], [1.363, 0.512, 6.094], [7.464, 2.082, 9.712], [9.51, 0.569, 12.591], [7.773, 0.113, 8.339], [3.427, 0.741, 9.91], [8.379, 9.39, 6.168], [7.754, 4.717, 13.216], [7.14, 9.61, 7.226], [4.124, 10.233, 6.975], [3.674, 7.267, 7.747], [1.57, 3.81, 14.91], [10.28, 2.947, 6.575], [1.709, 8.615, 10.958], [9.498, 9.458, 12.47], [2.338, 2.882, 13.803], [6.329, 1.612, 10.889], [6.52, 2.657, 12.121], [0.056, 8.493, 7.631], [9.87, 8.713, 6.179], [5.98, 7.548, 16.87], [1.416, 1.626, 13.31], [0.822, 6.784, 13.876], [2.579, 7.778, 12.039], [7.233, 10.365, 15.302], [10.071, 3.267, 12.489], [9.252, 5.818, 6.628], [8.962, 2.128, 7.113], [5.835, 8.032, 10.998], [6.628, 3.617, 13.482], [9.746, 4.379, 5.984], [3.961, 7.389, 9.342], [6.796, 8.162, 7.889], [7.65, 5.815, 7.033], [4.055, 0.388, 8.469], [0.745, 3.134, 7.891], [3.59, 2.304, 14.672], [5.286, 6.73, 22.985], [6.832, 4.61, 18.734], [5.273, 0.54, 19.092], [7.157, 1.52, 16.37], [5.285, 2.846, 24.458], [7.074, 8.45, 20.335], [3.535, 4.142, 24.088], [1.814, 0.487, 19.144], [1.786, 2.847, 24.46], [7.037, 9.393, 24.086], [0.036, 0.363, 22.7], [7.035, 2.892, 22.504], [4.853, 8.647, 16.574], [5.288, 8.098, 24.456], [5.285, 0.038, 24.51], [0.354, 4.378, 18.688], [3.534, 2.891, 22.503], [1.854, 5.673, 19.172], [3.536, 9.393, 24.086], [6.629, 7.381, 18.426], [7.033, 4.142, 24.088], [0.074, 3.209, 20.432], [8.79, 9.552, 20.668], [1.87, 4.271, 20.679], [3.536, 0.364, 22.696], [8.747, 1.777, 20.848], [8.784, 6.728, 22.986], [0.039, 8.143, 22.499], [1.826, 0.543, 16.958], [5.329, 1.054, 16.999], [0.036, 9.39, 24.087], [1.827, 1.724, 20.867], [3.537, 5.615, 22.699], [0.433, 7.156, 18.685], [5.322, 1.739, 20.778], [1.785, 6.728, 22.984], [0.113, 1.813, 18.989], [8.834, 4.245, 20.361], [6.447, 8.806, 13.36], [8.786, 8.097, 24.457], [8.785, 0.039, 24.515], [7.057, 3.243, 20.324], [1.792, 9.5, 20.59], [5.255, 6.069, 16.854], [0.036, 2.89, 22.506], [8.803, 0.541, 19.234], [0.023, 8.342, 20.344], [3.564, 3.109, 20.411], [10.5, 9.811, 18.841], [5.287, 1.479, 22.985], [3.537, 8.142, 22.501], [1.785, 5.288, 24.511], [5.285, 5.288, 24.512], [5.248, 5.725, 19.188], [1.786, 1.478, 22.988], [8.787, 2.848, 24.461], [3.522, 7.06, 18.947], [5.264, 4.29, 20.68], [8.782, 5.288, 24.514], [7.034, 5.614, 22.698], [1.766, 6.96, 20.866], [7.039, 8.143, 22.5], [1.785, 8.097, 24.455], [7.038, 0.366, 22.698], [1.786, 0.038, 24.513], [3.543, 8.446, 20.429], [0.035, 4.142, 24.09], [5.273, 9.536, 20.562], [5.384, 6.998, 20.806], [8.732, 7.072, 20.61], [8.788, 1.48, 22.989], [0.033, 5.615, 22.7], [7.078, 9.935, 18.84], [8.719, 4.41, 10.824], [3.696, 0.201, 15.612], [2.636, 8.587, 14.66], [3.505, 9.747, 18.728], [10.228, 9.686, 16.278], [3.632, 4.472, 18.714], [8.874, 5.696, 18.401], [8.932, 1.059, 17.172], [3.497, 1.781, 18.906], [2.165, 5.79, 16.979], [0.217, 2.742, 16.771], [8.98, 8.833, 13.934], [2.487, 7.97, 16.978], [7.056, 1.943, 18.734], [9.866, 5.02, 14.228], [3.766, 4.418, 16.187], [9.73, 2.033, 14.78]]}, "structure_after_r2SCAN": {"cell_angstrom": [10.5, 10.5, 30.0], "elements": "O O O O O O Si O O O O O Si Si O O Si O O Si O O Si Si O O O Si O Si Si O O O O O Si O O O Si O O Si Si Si O Si Si Si Si Si O O Si Si O O O O O Si O O Si O O O O O O O Hf O Hf Hf O Hf Hf Hf O Hf O O O O O O O Hf Hf O Hf Hf O O O O Hf O O O Hf O O O O Hf O O O O O Hf O O O Hf Hf Hf O Hf O O O Hf Hf O O O O O O O O O O Hf Hf O O O Hf O O Tl La O O Tl O La O O O La O La O La La O", "tags": "110111010000111101000011111101010110011010100010111110011111100110000001211121212222122121212111212211212112111221112111122221221122122221211122111111111111111111", "positions_angstrom": [[5.446, 4.473, 13.587], [7.776, 7.716, 15.519], [5.738, 10.232, 6.598], [3.584, 6.112, 13.744], [3.206, 3.798, 12.383], [4.741, 1.578, 10.559], [6.43, 6.566, 7.826], [0.605, 9.148, 11.727], [1.25, 0.537, 7.711], [0.655, 1.933, 5.59], [3.642, 8.702, 7.036], [6.142, 5.999, 9.348], [4.199, 5.034, 12.708], [5.144, 6.84, 10.316], [10.031, 1.41, 9.397], [9.818, 4.441, 16.187], [0.728, 7.141, 8.227], [2.231, 1.842, 9.763], [9.621, 7.134, 5.68], [8.644, 1.46, 8.565], [10.139, 5.967, 7.984], [3.02, 0.403, 5.918], [2.502, 7.364, 13.511], [10.495, 1.961, 12.955], [8.504, 8.951, 11.262], [6.614, 0.134, 11.341], [2.801, 9.893, 10.478], [7.81, 8.95, 14.44], [0.461, 9.756, 5.485], [6.93, 9.098, 11.661], [0.999, 1.764, 8.747], [4.677, 5.736, 11.356], [2.16, 6.698, 7.574], [1.169, 7.643, 9.726], [7.017, 2.86, 14.808], [4.944, 6.432, 7.112], [1.363, 0.512, 6.094], [7.473, 2.113, 9.647], [9.677, 0.693, 12.301], [7.773, 0.113, 8.339], [3.472, 0.774, 9.909], [8.379, 9.39, 6.168], [8.013, 4.697, 13.071], [7.14, 9.61, 7.226], [4.124, 10.233, 6.975], [3.674, 7.267, 7.747], [2.012, 3.684, 14.71], [10.28, 2.947, 6.575], [1.856, 8.6, 10.884], [9.666, 9.582, 12.235], [2.69, 2.753, 13.558], [6.376, 1.646, 10.851], [6.637, 2.674, 12.068], [0.056, 8.493, 7.631], [9.87, 8.713, 6.179], [6.552, 7.404, 16.616], [1.641, 1.625, 13.003], [1.039, 6.828, 13.819], [2.734, 7.722, 11.912], [7.549, 10.394, 15.06], [10.374, 3.341, 12.143], [9.252, 5.818, 6.628], [8.962, 2.128, 7.113], [5.933, 8.114, 10.883], [6.866, 3.641, 13.396], [9.746, 4.379, 5.984], [3.961, 7.389, 9.342], [6.796, 8.162, 7.889], [7.65, 5.815, 7.033], [4.055, 0.388, 8.469], [0.745, 3.134, 7.891], [3.972, 2.091, 14.288], [5.975, 6.64, 22.691], [7.515, 4.518, 18.493], [5.918, 0.436, 18.83], [7.728, 1.536, 16.178], [5.974, 2.756, 24.165], [7.733, 8.368, 20.06], [4.225, 4.052, 23.795], [2.476, 0.394, 18.843], [2.475, 2.756, 24.167], [7.726, 9.303, 23.792], [0.725, 0.273, 22.406], [7.725, 2.802, 22.21], [5.409, 8.481, 16.291], [5.978, 8.008, 24.162], [5.975, -0.052, 24.217], [1.035, 4.255, 18.393], [4.223, 2.801, 22.21], [2.528, 5.559, 18.91], [4.225, 9.302, 23.792], [7.239, 7.289, 18.145], [7.723, 4.052, 23.795], [0.755, 3.096, 20.141], [9.464, 9.468, 20.374], [2.54, 4.178, 20.418], [4.225, 0.274, 22.403], [9.412, 1.678, 20.54], [9.473, 6.638, 22.693], [0.728, 8.052, 22.206], [2.463, 0.445, 16.663], [5.909, 1.015, 16.781], [0.725, 9.3, 23.794], [2.481, 1.633, 20.567], [4.226, 5.524, 22.406], [1.119, 7.058, 18.411], [6.018, 1.654, 20.482], [2.475, 6.638, 22.69], [0.754, 1.69, 18.689], [9.524, 4.151, 20.1], [6.711, 8.759, 13.237], [9.476, 8.007, 24.164], [9.475, -0.051, 24.222], [7.74, 3.147, 20.048], [2.461, 9.412, 20.288], [5.901, 5.902, 16.583], [0.726, 2.8, 22.213], [9.472, 0.425, 18.93], [0.697, 8.256, 20.061], [4.235, 3.013, 20.138], [11.162, 9.687, 18.526], [5.976, 1.389, 22.692], [4.226, 8.051, 22.208], [2.475, 5.198, 24.218], [5.975, 5.198, 24.219], [5.919, 5.612, 18.932], [2.475, 1.388, 22.694], [9.476, 2.757, 24.167], [4.199, 6.945, 18.682], [5.937, 4.198, 20.423], [9.471, 5.198, 24.221], [7.724, 5.524, 22.405], [2.45, 6.874, 20.578], [7.729, 8.053, 22.207], [2.475, 8.006, 24.161], [7.728, 0.276, 22.404], [2.476, -0.053, 24.22], [4.215, 8.346, 20.147], [0.724, 4.052, 23.796], [5.939, 9.448, 20.3], [6.073, 6.91, 20.524], [9.41, 6.991, 20.317], [9.477, 1.389, 22.696], [0.723, 5.524, 22.407], [7.726, 9.842, 18.564], [8.813, 4.446, 10.666], [4.364, 0.074, 15.334], [3.01, 8.575, 14.466], [4.175, 9.646, 18.451], [10.812, 9.506, 15.957], [4.301, 4.358, 18.466], [9.548, 5.615, 18.189], [9.533, 0.887, 16.83], [4.149, 1.681, 18.644], [2.824, 5.682, 16.738], [0.747, 2.608, 16.492], [9.276, 8.942, 13.693], [3.06, 7.885, 16.779], [7.736, 1.866, 18.407], [10.19, 4.939, 14.05], [4.348, 4.25, 15.989], [9.974, 2.205, 14.462]]}, "run_times": ["melt and quench of 2 cells with the learned potential PET-MAD, 64 runs (162 atoms): 4,202 to 8,250 s each on 4 vCPUs (AMD EPYC).", "r²SCAN relaxation, 127 runs (162 atoms): 141 to 1,299 s each on 16 vCPUs (AMD EPYC, Intel Xeon).", "HSE06 single point, 4 runs (162 atoms): 503 to 770 s each on 16 vCPUs (AMD EPYC, Intel Xeon)."]}